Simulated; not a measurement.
{"formula": "Sc3AuAl3Si2", "space_group": "P-62m", "property": "plasma frequency and Fermi velocity", "method": {"name": "r²SCAN", "program": "The DFT code and BoltzTraP2 26.3.1", "known_error": "In our tests on 28 metals, its plasma frequencies missed the measured ones by 13% in the median and were mostly too high, most of all in the magnets Fe and FeSn, at 1.7 and 2.6 times the measured."}, "notes": ["BoltzTraP2 interpolated the bands from 126 irreducible k-points. The sums over the Fermi surface are at 300 K, without spin–orbit coupling. The plasma frequency is Drude's, unscreened. All electrons are taken to have one mean free path λ, which isn't calculated. Correlations that make electrons heavier are left out."], "values": {"plasma_frequency_eV": 3.33, "rms_fermi_velocity_1e5_m_per_s": 3.63, "resistivity_times_mean_free_path_1e-16_ohm_m2": 17.7, "lowest_plasma_frequency_eV": 2.15, "highest_plasma_frequency_eV": 3.79, "resistivity_times_mean_free_path_along_best_axis_1e-16_ohm_m2": 14.1, "resistivity_times_mean_free_path_along_worst_axis_1e-16_ohm_m2": 36.3}, "structure": {"cell": {"a": 6.674, "c": 4.065}, "sites": [["Sc", "3f", 0.4205, 0, 0], ["Au", "1a", 0, 0, 0], ["Al", "3g", 0.7518, 0, 0.5], ["Si", "2d", "1/3", "2/3", 0.5]], "relaxed_in": "r²SCAN", "starting_structure": "a calculated one from the Alexandria database"}, "ground_state": {"method": "r²SCAN", "program": "dft", "energy_above_hull_meV_per_atom": 0, "magnetic_order": "none"}, "notes_on_the_results": {"notes": ["The plasma frequency is 3.79 eV in the ab plane and 2.15 along c, with a root mean square of 3.33. On their own k-mesh, these sums have 0.56 states per eV and atom at the Fermi level.", "The resistivity times λ is 14.1 × 10⁻¹⁶ Ω m² in the ab plane and 36.3 along c, with a harmonic mean of 17.7."]}, "run_times": {"this_property": ["r²SCAN single point with band energies, 2 runs (9 atoms, 360 k-points): 17 s (bands at 56 k-points) and 20 s (bands at 126 k-points) on 4 vCPUs (AMD EPYC).", "r²SCAN single point with band energies (9 atoms, 360 k-points, bands at 320 k-points): 12 s on 16 vCPUs (AMD EPYC).", "BoltzTraP2, band interpolation and Boltzmann transport, 2 runs (9 atoms, 4 bands): 3 s (56 irreducible k-points) and 4 s (126 irreducible k-points) on 4 vCPUs (AMD EPYC).", "Together these used 6.1 vCPU-minutes."]}}